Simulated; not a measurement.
{"formula": "BiGa2RuO8", "space_group": "Cmmm", "property": "band gap", "method": {"name": "HSE06, without phonons or spin–orbit coupling", "program": "dft", "known_error": "In our one test on a magnet of a 4d or 5d metal HSE06's gap was about 2 eV wider than the measured one, and in 44 magnetic insulators of 3d metals it missed by 0.7 eV on average."}, "notes": ["Whether the gap is direct is judged in the zone of the magnetic cell, which is twice as large as the crystal's primitive cell and folds its bands.", "Spin–orbit coupling, which is left out, may narrow or close this gap.", "In our tests on 266 insulators with bismuth, it took 0.45 eV off the gap in the median, and up to 1.7.", "An atomic sphere holds only a third to three quarters of a 4d or 5d ion's spin.", "The remaining notes are on the crystal's structure and ground state.", "The magnetic orders were compared without spin–orbit coupling, which is strong on Ru, and can change which is lowest.", "r²SCAN can choose the wrong magnetic order, or give one to a crystal that really has none."], "caution": "Some of these results are doubtful; see the notes after them.", "values": {"band_gap_eV": 1.44, "gap_type": "direct", "least_direct_gap_eV": 1.44, "band_gap_with_spin_orbit_eV": null, "sizes_of_the_largest_moments_within_atomic_spheres_μB": {"Ru": 0.6}}, "structure": {"cell": {"a": 6.454, "b": 6.513, "c": 6.286}, "sites": [["Bi", "2a", 0, 0, 0], ["Ga", "4l", 0, 0.5, 0.2533], ["Ru", "2d", 0, 0, 0.5], ["O", "4g", 0.3192, 0, 0], ["O", "4h", 0.2939, 0, 0.5], ["O", "8n", 0, 0.2005, 0.2694]], "relaxed_in": "r²SCAN", "starting_structure": "a calculated one from the Alexandria database"}, "ground_state": {"method": "r²SCAN", "program": "dft", "energy_above_hull_meV_per_atom": 61, "band_gap_eV": 0.37, "band_gap_with_spin_orbit_eV": 0.37, "magnetic_order": "antiferromagnetic"}, "notes_on_the_results": {"notes": ["HSE06 can hold up moments and open a false gap in a compound of a 4d or 5d metal that is really a metal, as many ruthenates and molybdates are.", "HSE06 with spin–orbit coupling isn't set up here for magnets. The change that the coupling makes in r²SCAN would leave a gap of 1.44 eV, but what it does to this partly filled shell there needn't hold in HSE06."]}, "run_times": {"this_property": ["HSE06 single point with band energies (24 atoms, 32 k-points, bands at 5 k-points, spin-polarised): 34 s on 16 vCPUs (AMD EPYC)."]}}